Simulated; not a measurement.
{"formula": "HfTaB3", "space_group": "Cmcm", "property": "plasma frequency and Fermi velocity", "method": {"name": "r²SCAN", "program": "The DFT code and BoltzTraP2 26.3.1", "known_error": "In our tests on 28 metals, its plasma frequencies missed the measured ones by 13% in the median and were mostly too high, most of all in the magnets Fe and FeSn, at 1.7 and 2.6 times the measured."}, "notes": ["BoltzTraP2 interpolated the bands from 872 irreducible k-points. The sums over the Fermi surface are at 300 K, without spin–orbit coupling. The plasma frequency is Drude's, unscreened. All electrons are taken to have one mean free path λ, which isn't calculated. Correlations that make electrons heavier are left out."], "structure": {"cell": {"a": 3.38, "b": 19.55, "c": 3.148}, "sites": [["Hf", "4c", 0, 0.07, 0.25], ["Ta", "4c", 0, 0.7958, 0.25], ["B", "4c", 0, 0.3835, 0.25], ["B", "4c", 0, 0.4766, 0.25], ["B", "4c", 0, 0.6665, 0.25]], "relaxed_in": "r²SCAN", "starting_structure": "a calculated one from the Alexandria database"}, "values": {"plasma_frequency_eV": 4.27, "rms_fermi_velocity_1e5_m_per_s": 7.42, "resistivity_times_mean_free_path_1e-16_ohm_m2": 21.5, "lowest_plasma_frequency_eV": 3.92, "highest_plasma_frequency_eV": 4.74, "resistivity_times_mean_free_path_along_best_axis_1e-16_ohm_m2": 17.5, "resistivity_times_mean_free_path_along_worst_axis_1e-16_ohm_m2": 25.9}, "ground_state": {"method": "r²SCAN", "program": "dft", "energy_above_hull_meV_per_atom": 18, "magnetic_order": "none"}, "notes_on_the_results": {"notes": ["The plasma frequency is 4.74 eV along c, 4.10 along a and 3.92 along b, with a root mean square of 4.27. On their own k-mesh, these sums have 0.13 states per eV and atom at the Fermi level.", "The resistivity times λ is 17.5 × 10⁻¹⁶ Ω m² along c, 22.8 along a and 25.9 along b, with a harmonic mean of 21.5."]}, "run_times": {"this_property": ["r²SCAN single point with band energies, 5 runs (10 atoms, 440 k-points): from 7 s (bands at 144 k-points) to 17 s (bands at 872 k-points) on 16 vCPUs (AMD EPYC), summing to 64 s.", "BoltzTraP2, band interpolation and Boltzmann transport, 3 runs (10 atoms, 4 bands): from 7 s (144 irreducible k-points) to 10 s (872 irreducible k-points) on 4 vCPUs (AMD EPYC), summing to 26 s.", "Together these used 19 vCPU-minutes."]}}